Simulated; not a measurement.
{"formula": "Hf2ZrPt9", "space_group": "P4/mmm", "property": "optical response and colour of a metal", "method": {"name": "r²SCAN", "program": "dft", "known_error": "In our tests on 21 metals, its reflectance near 633 nm missed the measured one by 4 percentage points in the median, but by 19 to 28 in copper, TiN and AuAl₂, and in an earlier test by 38 in VN."}, "notes": ["The spectrum is that of independent particles, without local fields or spin–orbit coupling. The free electrons' damping isn't calculated, but taken as 0.1 eV. The transitions between bands are smeared by 0.1 eV, and their lifetimes, which would smooth peaks and dips, are left out.", "A reflectance is a flat surface's at normal incidence, and the colour is that of its mirror reflection in daylight. They and ε are means over polarisations. The film is free-standing and has that mean ε, and the sunlight is AM1.5G. The sphere is far smaller than the wavelength, and a value for a range is a mean over photon energy. The dip is the lowest clear local minimum from 390 to 750 nm, and its place is only rough.", "The lowest plasmon is taken as the first energy at which ε₁ rises through zero with an ε₂ under 2, or under 5 if that zero is sharp. The strongest peak of energy loss can lie far higher. Over 8 eV ε₁ often grazes zero, so the plasmon can be many eV wide, and another zero could have counted. Its energy hasn't been tested against measurement."], "structure": {"cell": {"a": 4.012, "c": 12.035}, "sites": [["Hf", "2g", 0, 0, 0.3336], ["Zr", "1a", 0, 0, 0], ["Pt", "1c", 0.5, 0.5, 0], ["Pt", "2e", 0, 0.5, 0.5], ["Pt", "2h", 0.5, 0.5, 0.3339], ["Pt", "4i", 0, 0.5, 0.1676]], "relaxed_in": "r²SCAN", "starting_structure": "a calculated one from the Alexandria database"}, "values": {"unscreened_plasma_energy_of_free_electrons_eV": 2.27, "polarisation_of_plasmon_and_onset": "none, as they are those of the mean ε", "lowest_plasmon_eV": 13.32, "interband_onset_eV": 0.73, "reflectance_percent": {"450 nm": 59, "550 nm": 53, "633 nm": 62, "650 nm": 62}, "permittivity_at_633_nm": {"ε1": 11, "ε2": 41}, "dip_in_reflectance": {"wavelength_nm": 530, "reflectance_percent": 53}, "interband_ε2": {"0.5 eV": 0.41, "0.75 eV": 1.3, "1 eV": 5.9, "1.25 eV": 15, "1.5 eV": 25, "2 eV": 37, "3 eV": 31, "5 eV": 9.9}, "colour_CIELAB": {"L*": 79, "a*": 6, "b*": -3, "C*": 6}, "sunlight_absorbed_by_an_opaque_piece_percent": 44, "daylight_through_a_10_nm_film_percent": 14, "width_of_hyperbolic_range_eV": 0.0, "absorption_of_a_small_sphere_in_water_um2_per_um3": {"400 to 700 nm": 6.7, "700 to 1350 nm": 1.2}, "mean_interband_ε2_from_800_to_2500_nm": 9.4}, "ground_state": {"method": "r²SCAN", "program": "dft", "energy_above_hull_meV_per_atom": 8, "magnetic_order": "none"}, "notes_on_the_results": {"notes": ["The free electrons' plasma energy is 2.27 eV (2.3 across c and 2.2 along c). The mean ε₁ first rises through zero at 0.39 eV, but with an ε₂ of 8.9 that is too damped to count as a plasmon. The lowest zero that is sharp, or has little loss, is the plasmon at 13.32 eV.", "Up to 8 eV, the mean ε₂ of the transitions between bands has local peaks of 46 at 1.8 eV and 34 at 2.8 eV. It first reaches 1 at 0.73 eV. A clear window, in which it stays under 1 just above the plasmon, is looked for only where the plasmon lies under 5 eV.", "The absorption of a small sphere of it in water has no strong, clear peak between 0.5 and 5 eV, but rises to 48 μm² per μm³ by 5 eV. The sphere's plasmon needs ε₁ near −3.5 and a small ε₂.", "From 4.05 eV to 4.17 eV, ε₁ is negative for one polarisation and positive for another, and that is the widest of several such stretches. But to count as hyperbolic it has to be larger in size than ε₂ in both, and no such range is 0.05 eV wide. Within that stretch it comes nearest at 4.16 eV, where ε is 0.14 + 19i across c and −0.12 + 20i along c."]}, "run_times": {"this_property": ["r²SCAN single point with independent-particle optics (12 atoms, 324 k-points, 162-point k-mesh for the optics, 234 bands, k·p interpolation between the k-points): 3.2 min on 4 vCPUs (Intel Xeon)."]}}